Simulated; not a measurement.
{"formula": "SrNi4GeP2", "space_group": "P4/mmm", "property": "band gap", "method": {"name": "HSE06, without phonons or spin–orbit coupling", "program": "dft", "known_error": "In our tests HSE06 closed several narrow gaps, of up to 0.3 eV, and an optical one of 0.75 eV. A zero can also be false where the real crystal has a lower symmetry."}, "values": {"band_gap_eV": 0.0}, "structure": {"cell": {"a": 3.771, "c": 8.749}, "sites": [["Sr", "1a", 0, 0, 0], ["Ni", "4i", 0, 0.5, 0.3349], ["Ge", "1b", 0, 0, 0.5], ["P", "2h", 0.5, 0.5, 0.2047]], "relaxed_in": "r²SCAN", "starting_structure": "a calculated one from the Alexandria database"}, "ground_state": {"method": "r²SCAN", "program": "dft", "energy_above_hull_meV_per_atom": 78, "band_gap_eV": 0.0, "magnetic_order": "none"}, "run_times": {"this_property": ["HSE06 single point with band energies (8 atoms, 147 k-points, bands at 9 k-points): 16 s on 16 vCPUs (AMD EPYC)."]}}